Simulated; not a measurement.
{"formula": "Bi2Ge3O9", "space_group": "P6_3/m", "property": "Seebeck coefficient against doping and temperature", "of": {"carriers": "holes"}, "method": {"name": "Boltzmann equation at a constant relaxation time, on r²SCAN's bands with spin–orbit coupling", "program": "The DFT code and BoltzTraP2 26.3.1", "known_error": "In our only tests with gaps over 1 eV in r²SCAN, on three oxides and TiCoSb, whose gaps reach 2.2 eV, it fell short of all 14 measured coefficients, typically by a third. Our checks add no k-points between the lines that a note describes, so a value can occasionally be off by several times what they show, above all where many bands cross near an edge, as in a supercell."}, "notes": ["Each mass is that of one parabolic band with as many holes and the same conductivity or Seebeck coefficient.", "The values without an axis are for grains of all orientations side by side.", "While one sign of carrier conducts, the coefficient depends on how the relaxation time changes with energy, and not on its length. The second set of values has scattering in proportion to the density of states, which in doped crystals missed measurements by more, nearly always falling short, and sometimes had the wrong sign.", "The highest power factor is sought among the dopings of 10¹⁷ to 10²¹ per cm³ that give the coefficient the carriers' own sign, and leave the Fermi level within 0.5 eV of the gap.", "Doping only moves the Fermi level in the static crystal's bands, which is crude at 10²¹ per cm³. Phonon drag and polarons are left out, and whether the crystal can be so doped or so heated isn't calculated.", "The remaining notes are on the crystal's structure and ground state.", "With spin–orbit coupling a gap in r²SCAN is usually too narrow, so it needn't be nearer the real one than the gap without."], "structure": {"cell": {"a": 7.001, "c": 9.904}, "sites": [["Bi", "4f", "1/3", "2/3", 0.0265], ["Ge", "6h", 0.2915, 0.0745, 0.25], ["O", "6h", 0.0662, 0.7999, 0.25], ["O", "12i", 0.0787, 0.6507, 0.603]], "relaxed_in": "r²SCAN", "starting_structure": "a measured one from the Crystallography Open Database"}, "values": {"net_doping_per_cm3": [1e+18, 1e+19, 1e+20, 1e+21], "seebeck_coefficient_microvolt_per_K": {"300 K": [558, 361, 175, 52], "600 K": [651, 453, 259, 96], "900 K": [703, 504, 308, 128]}, "seebeck_coefficient_with_scattering_by_density_of_states_microvolt_per_K": {"300 K": [509, 312, 132, 20], "600 K": [595, 397, 205, 48], "900 K": [645, 447, 252, 78]}, "seebeck_coefficient_by_axis_microvolt_per_K": {"a": {"300 K": [557, 360, 174, 50], "600 K": [647, 449, 256, 91], "900 K": [697, 499, 303, 122]}, "c": {"300 K": [560, 363, 178, null], "600 K": [658, 460, 266, null], "900 K": [712, 514, 318, null]}}, "conductivity_over_relaxation_time_1e18_per_ohm_m_s": {"300 K": [0.016, 0.16, 1.6, 14], "600 K": [0.015, 0.15, 1.5, 13], "900 K": [0.013, 0.13, 1.3, 11]}, "conductivity_over_relaxation_time_by_axis_1e18_per_ohm_m_s": {"a": {"300 K": [0.016, 0.16, 1.6, 13], "600 K": [0.015, 0.15, 1.4, 12], "900 K": [0.013, 0.13, 1.3, 11]}, "c": {"300 K": [0.016, 0.16, 1.6, null], "600 K": [0.015, 0.15, 1.5, null], "900 K": [0.014, 0.14, 1.4, null]}}, "fermi_level_below_the_valence_band_top_eV": {"300 K": [-0.1, -0.04, 0.03, 0.19], "600 K": [-0.26, -0.14, -0.02, 0.18], "900 K": [-0.45, -0.27, -0.08, 0.15]}, "conductivity_mass_in_electron_masses": {"300 K": [1.7, 1.7, 1.8, 2.1], "600 K": [1.9, 1.9, 1.9, 2.2], "900 K": [2.1, 2.1, 2.1, 2.5]}, "seebeck_mass_in_electron_masses": {"300 K": [1.6, 1.7, 1.7, 1.8], "600 K": [1.7, 1.7, 1.7, 1.7], "900 K": [1.7, 1.7, 1.7, 1.6]}, "highest_power_factor_over_relaxation_time_1e10_W_per_m_K2_s": {"300 K": 5.1, "600 K": 13, "900 K": 20}, "doping_at_that_power_factor_per_cm3": {"300 K": 2e+20, "600 K": 4e+20, "900 K": 6e+20}, "seebeck_coefficient_at_that_power_factor_microvolt_per_K": {"300 K": 136, "600 K": 146, "900 K": 164}, "gap_of_these_bands_eV": 3.56}, "ground_state": {"method": "r²SCAN", "program": "dft", "energy_above_hull_meV_per_atom": 21, "magnetic_order": "none"}, "notes_on_the_results": {"notes": ["The bands have a gap of 3.56 eV, against a gap of 3.71 eV without spin–orbit coupling.", "Within 0.3 eV of their top, the valence bands have maxima at Γ (one valley).", "The sums count the calculated bands' states within 1.2 eV of the band edges, with BoltzTraP2's limit on the Fermi function's argument (fd._FD_XMAX) set to 60. For the second set, our script finds the mean squared velocity at each energy in bins of 0.005 meV, on up to eight randomly shifted k-meshes.", "BoltzTraP2 interpolated the bands from 180 k-points that symmetry leaves distinct, and misses further points near the edges by about 1 meV. The crystal's lattice planes lie up to 9.9 Å apart, so each k-point near a band edge was put on a line of 16 across the zone, at right angles to those planes. As a check, the sums were repeated with lines of half as many, and with a Fourier series that is smoother from one line to the next, each time with other random shifts. That changes the given tables of Seebeck coefficients and conductivities by 5% or less, with a coefficient's size taken as at least 86 μV/K and at most 500. Any that it changes by over 5%, or doesn't give, is null, as is an axis's coefficient wherever its conductivity is. So is any mass or power factor that rests on one, or itself changes by over 10%, or whose best doping isn't settled.", "The remaining notes are on the crystal's structure and ground state.", "Without spin–orbit coupling, a wide gap in r²SCAN of an oxide of Bi is typically within about 10% of the measured edge of absorption."]}, "run_times": {"this_property": ["r²SCAN+SOC single point with band energies, 3 runs (28 atoms, 48 k-points): from 36 s (bands at 18 k-points) to 3.9 min (bands at 130 k-points) on 16 vCPUs, summing to 5.7 min.", "BoltzTraP2, band interpolation and Boltzmann transport, 3 runs (28 atoms, 13 bands): from 11 s (180 irreducible k-points) to 13 s (100 irreducible k-points) on 4 vCPUs (Intel Xeon), summing to 36 s.", "BoltzTraP2, band interpolation and search for valleys (28 atoms, 13 bands, 56 irreducible k-points): 2 s on 4 vCPUs (AMD EPYC).", "Together these used 94 vCPU-minutes."]}}